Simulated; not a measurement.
{"formula": "Na2Hf(OH)6", "space_group": "R-3", "property": "a calculation that gave no result", "of": {"calculation": "the study of a defect", "settings": {"put": "vacancy", "on": "O", "light": true}}, "method": {"name": "the study of a defect, for the crystal as relaxed in r²SCAN+rVV10", "program": "VASP 6.6.1"}, "notes": ["The remaining notes are on the crystal's structure and ground state.", "The gap in r²SCAN+rVV10 is typically 20 to 30% too narrow, by our tests."], "structure": {"cell": {"a": 5.913, "c": 14.005}, "sites": [["Na", "6c", 0, 0, 0.332], ["Hf", "3a", 0, 0, 0], ["O", "18f", 0.0037, 0.2966, 0.0819], ["H", "18f", -0.0266, 0.7034, 0.8499]], "relaxed_in": "r²SCAN+rVV10", "starting_structure": "a measured one from the Crystallography Open Database"}, "ground_state": {"method": "r²SCAN+rVV10", "program": "our DFT code", "energy_above_hull_meV_per_atom": 11, "magnetic_order": "none"}, "notes_on_the_results": {"notes": ["Its levels aren't settled, since at a charge of +2 and 0 a run didn't finish or didn't settle."]}, "run_times": {"this_calculation": ["Our DFT code, r²SCAN single point, 2 runs (15 atoms): 7 s (4×4×4 k-mesh) and 10 s (7×7×7 k-mesh) on 4 vCPUs (AMD EPYC).", "Our DFT code, r²SCAN single point with band energies, 3 runs (15 atoms, 4×4×4 k-mesh): from 6 s (bands at 33 k-points) to 12 s (bands at 81 k-points) on 4 vCPUs (AMD EPYC), summing to 24 s.", "Our DFT code, HSE06 single point with band energies (15 atoms, 50 k-points, bands at 2 k-points): 26 s on 16 vCPUs (AMD EPYC).", "Our DFT code, r²SCAN single point with band energies (15 atoms, 5×5×5 k-mesh, bands at 4 k-points): 8 s on 4 vCPUs (AMD EPYC).", "Our DFT code, r²SCAN DFPT Γ-point phonons, permittivity and Born charges with their ground state (15 atoms, 4×4×4 k-mesh, further k-points of its own for the field's response): 18 s on 16 vCPUs (AMD EPYC).", "pydefect, finite-size charge corrections: 2 s on 4 vCPUs (Intel Xeon)."]}}